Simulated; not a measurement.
{"property": "how strain changes a hop's barrier", "host": "hexagonal La2O3", "formula": "La2O3", "defect": "an interstitial N", "symbol": "N_i", "method": "Plane-wave PAW DFT, in a supercell of 120 sites with one k-point away from Γ, Gaussian smearing of 0.01 eV and no symmetry, at 0 K and without vibrations, dispersion or spin–orbit coupling. The starts are the lowest form and the highest saddle of the lowest path for long-range travel that a search with elastic bands had found in r²SCAN, without strain and with an older build. r²SCAN relaxed the atoms to 0.005 eV/Å without strain, and to 0.01 at each strain of the series. The saddle, to twice those forces, came from a minimum-mode search that tested its curvature and order once but not its ends, and was mostly followed by relaxations across that mode and our own Newton steps along it. HSE06 and PBEsol each moved the atoms again, without strain. Each method has its own lattice and elastic constants, and its cutoff's middle is 570 eV in r²SCAN, 510 eV in HSE06 and 510 eV in PBEsol. Each relaxed cell was searched for lower electronic states. A strained one starts from the unstrained structure and magnetic order, so another form may come lower under strain. Dipoles come from the stress less the perfect supercell's, averaged over the defect's own symmetry. Charged formation energies have Kumagai and Oba's correction, with r²SCAN's static permittivity and its slope in the strain. Their dipoles take the band edge's own slope, in place of the program's estimated offset. A barrier is a plain difference of energies.", "known_error": "This kind missed its check against measurements. The main methods missed five measured migration volumes, all small, by 93% of their mean size on average. Only one was in a host with a gap, germanium, where r²SCAN has the right sign but over twice the size. No saddle's anisotropy was checked. A migration volume can depend on the supercell's size, mostly in oxides and Ge. In r²SCAN a larger supercell changed 13 of 77 migration volumes by over 10% and 0.5 Å³, with a median of 19% among those. Ten of them were among the 32 in oxides, and two among the five in Ge.", "definitions": "Strain and stress are positive in tension. The conventional cell's a lies along x and its b in the plane of x and y, and tensors are listed as xx, yy, zz, yz, xz and xy. The elastic dipole is minus the formation energy's slope in the strain, with the atoms' chemical potentials fixed. The relaxation volume is that energy's slope in the pressure, where 1 Å³ is 6.24 meV/GPa. It's the crystal's change of volume at a fixed number of sites. An atom's listed neighbours are only its nearest, and may leave out bonds that are over about a tenth longer. A charged defect's values depend on where its electrons go, and have the Fermi level tied to the valence band's top unless they name the conduction band. Where a strain splits either edge, dipoles and slopes take its mean. In this host two valleys of the valence band's top are nearly level, so its slope is a blend of theirs. The barrier is the saddle's energy over the lowest form's, which needn't lie beside it, and leaves out the defect's formation. The migration dipole is the saddle's less the mean over the lowest form's orientations, and a positive migration volume means that pressure raises the barrier. Under biaxial strain the crystal is a film on the named plane with a free face, and under uniaxial stress a bar along the named direction with free sides, both by linear elasticity. Slopes are for the printed orientation under each equivalent plane or direction. The series takes at each sign the one that lowers the energy most, as if the defect could turn, and does so for the form and the saddle separately, so it gives the easiest copy of this hop, which needn't be enough for long-range travel. The barrier's slopes hold only while a strain splits the lowest form's orientations by less than kT.", "notes": ["This charge needn't be the stable one at a given Fermi level.", "Without strain, one such path runs only within one plane, or any equivalent one, and the search found none as low that spreads further."], "host_crystal": {"space_group": "P-3m1", "a_b_c_Å": {"r²SCAN": [3.935, 3.935, 6.127], "HSE06": [3.919, 3.919, 6.139], "PBEsol": [3.906, 3.906, 6.041]}, "volume_per_atom_Å3": {"r²SCAN": 16.43, "HSE06": 16.33, "PBEsol": 15.97}, "bulk_modulus_GPa": {"r²SCAN": 116, "HSE06": 117, "PBEsol": 117}, "elastic_constants_in_r²SCAN_GPa": {"C11": 212, "C12": 127, "C13": 85, "C14": 31, "C24": -31, "C33": 134, "C44": 64, "C56": 31, "C66": 43}, "band_gap_eV": {"r²SCAN": 4.23, "HSE06": 5.28, "PBEsol": 3.77}, "gap_under_pressure_meV_per_GPa": {"r²SCAN": 1.8, "HSE06": 5.2, "PBEsol": 2.1}}, "lowest_form": {"charge": 3, "net_spin_μB": 0, "structure_in_r²SCAN": {"point_group_within_0.1_Å": "2", "in_words": "One N lies between the sites, with 2 O at 1.28 Å and 2 La at 2.70 Å. The host's other largest moves are La by 0.65 Å, La by 0.65 Å, O by 0.40 Å and O by 0.40 Å.", "nearest_atoms_Å": ["N 0.00 0.00 0.00", "O -0.72 -0.80 0.69", "O -0.72 0.80 -0.69", "La -0.85 1.44 2.12", "La -0.85 -1.44 -2.12"]}, "Bader_charges_and_volumes_in_r²SCAN": "N +0.41 e and 8.5 Å³; the perfect host's La +2.09 e and 18.8 Å³; the perfect host's O -1.39 e and 14.8 Å³", "elastic_dipole_eV": {"r²SCAN": [5.9, 8.4, 16.9, 5.2, 0.0, 0.0], "HSE06": [8.9, 11.6, 16.2, 5.3, 0.0, 0.0], "PBEsol": [8.8, 11.0, 13.7, 4.9, 0.0, 0.0]}, "relaxation_volume_Å3": {"r²SCAN": 18.4, "HSE06": 19.0, "PBEsol": 17.0}, "relaxation_volume_with_the_Fermi_level_at_the_conduction_band_Å3": {"r²SCAN": 19.3, "HSE06": 21.6, "PBEsol": 18.0}}, "saddle": {"charge": 3, "net_spin_μB": 0, "structure_in_r²SCAN": {"point_group_within_0.1_Å": "1", "in_words": "One N lies between the sites, with 2 O at 1.36 to 1.37 Å and 3 La at 2.62 to 2.78 Å. The host's other largest moves are O by 0.93 Å, La by 0.68 Å, O by 0.58 Å and La by 0.36 Å.", "nearest_atoms_Å": ["N 0.00 0.00 0.00", "O 0.56 -0.96 -0.80", "O -0.99 -0.62 0.70", "O -0.84 1.11 -0.89", "La -1.02 1.77 1.64", "La 1.06 -1.84 1.72", "La -1.32 -0.75 -2.33"]}, "Bader_charges_and_volumes_in_r²SCAN": "N +0.33 e and 7.3 Å³", "elastic_dipole_eV": {"r²SCAN": [8.4, 5.2, 18.4, 2.2, 3.4, 1.8], "HSE06": [10.9, 7.5, 16.8, 1.9, 3.4, 1.5], "PBEsol": [11.8, 8.6, 15.7, 2.3, 3.2, 1.9]}, "relaxation_volume_Å3": {"r²SCAN": 19.6, "HSE06": 19.0, "PBEsol": 18.9}, "relaxation_volume_with_the_Fermi_level_at_the_conduction_band_Å3": {"r²SCAN": 20.5, "HSE06": 21.5, "PBEsol": 19.9}}, "hop": {"largest_moves_between_its_ends": "N by (-0.6, 1.0, 0.0) Å", "barrier_eV": {"r²SCAN": 0.55, "HSE06": 0.48, "PBEsol": 0.49}, "migration_dipole_eV": {"r²SCAN": [1.3, -2.0, 1.6, 2.2, 3.4, 1.8], "HSE06": [0.7, -2.7, 0.6, 1.9, 3.4, 1.5], "PBEsol": [1.9, -1.3, 2.0, 2.3, 3.2, 1.9]}, "migration_volume_Å3": {"r²SCAN": 1.2, "HSE06": 0.0, "PBEsol": 1.9}, "slopes_of_the_barrier": {"meV_per_%_of_biaxial_strain": {"(0 0 1)": {"r²SCAN": 27, "HSE06": 27, "PBEsol": 21}}, "meV_per_%_of_strain_under_uniaxial_stress": {"[1 0 0]": {"r²SCAN": -3, "HSE06": -6, "PBEsol": -4}, "[1 1 0]": {"r²SCAN": 8, "HSE06": 15, "PBEsol": 3}, "[0 1 0]": {"r²SCAN": 11, "HSE06": 4, "PBEsol": 13}}}, "classical_rates_with_an_assumed_prefactor_of_1e13_per_s": {"at_400_°C": {"log10_of_hops_per_s": {"r²SCAN": 8.9, "HSE06": 9.4, "PBEsol": 9.3}, "factor_at_1_GPa_of_pressure": {"r²SCAN": 0.88, "HSE06": 1.0, "PBEsol": 0.81}, "range_of_the_methods_in_decades": 0.6}}}, "agreement_of_the_methods": "Each of the defect's volumes and slopes has 3 methods. Of the 8 that aren't close to zero, they differ on the sign of 1 (the migration volume), and their range is a median 21% of the largest size.", "series_in_r²SCAN": {"hydrostatic_pressure": {"volume_change_%": [-1.5, 0.0, 1.5], "pressure_GPa": [1.79, 0.0, -1.68], "lowest_form": {"mean_distance_from_N_to_its_2_nearest_O_Å": [1.278, 1.278, 1.277]}, "saddle": {"mean_distance_from_N_to_its_2_nearest_O_Å": [1.366, 1.365, 1.364]}, "barrier_eV": [0.566, 0.552, 0.539]}, "biaxial_strain_on_(0 0 1)": {"strain_%": [-2.0, -1.0, 0.0, 1.0, 2.0], "stress_GPa": [-5.02, -2.41, 0.0, 2.2, 4.2], "volume_change_per_unit_strain": 0.73, "lowest_form": {"mean_distance_from_N_to_its_2_nearest_O_Å": [1.277, 1.278, 1.278, 1.278, 1.277]}, "saddle": {"mean_distance_from_N_to_its_2_nearest_O_Å": [1.361, 1.362, 1.365, 1.368, 1.369]}, "barrier_eV": [0.474, 0.518, 0.552, 0.569, 0.567]}, "uniaxial_stress_along_[1 0 0]_unless_another_is_named": {"strain_%": [-1.0, 0.0, 1.0], "stress_GPa": [-0.89, 0.0, 0.87], "volume_change_per_unit_strain": 0.14, "lowest_form": {"direction": ["[1 0 0]", null, "[1 1 0]"], "mean_distance_from_N_to_its_2_nearest_O_Å": [1.276, 1.278, 1.277]}, "saddle": {"direction": ["[0 1 0]", null, "[1 0 0]"], "mean_distance_from_N_to_its_2_nearest_O_Å": [1.364, 1.365, 1.369]}, "barrier_eV": [0.6, 0.552, 0.583]}}, "run_times": ["r²SCAN relaxation and search for lower states of the perfect supercell, in the DFT code (120 atoms): 177 s on 8 vCPUs (AMD EPYC).", "r²SCAN relaxation and search for lower states, in the DFT code (121 atoms): 296 s on 8 vCPUs (Intel Xeon).", "r²SCAN relaxations and searches for lower states under strain of the perfect supercell, in the DFT code, 5 runs (120 atoms): 315 to 698 s each on 8 vCPUs (AMD EPYC).", "r²SCAN relaxations and searches for lower states under strain, in the DFT code (121 atoms): 1,278 s on 8 vCPUs (AMD EPYC).", "r²SCAN saddle search and search for lower states, in the DFT code (121 atoms): 1,208 s on 8 vCPUs (Intel Xeon).", "r²SCAN saddle searches and searches for lower states under strain, in the DFT code (121 atoms): 1,661 s on 8 vCPUs (AMD EPYC).", "HSE06 relaxation and search for lower states of the perfect supercell, in the DFT code (120 atoms): 48 s on one H200.", "HSE06 relaxation and search for lower states, in the DFT code (121 atoms): 606 s on 16 vCPUs (AMD EPYC).", "HSE06 saddle search and search for lower states, in the DFT code (121 atoms): 5,699 s on 16 vCPUs (Intel Xeon).", "PBEsol relaxation and search for lower states of the perfect supercell, in the DFT code (120 atoms): 154 s on 8 vCPUs (AMD EPYC).", "PBEsol relaxation and search for lower states, in the DFT code (121 atoms): 172 s on 8 vCPUs (Intel Xeon).", "PBEsol saddle search and search for lower states, in the DFT code (121 atoms): 237 s on 8 vCPUs (Intel Xeon)."]}